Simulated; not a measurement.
{"formula": "Zr5Ge2As", "space_group": "I4/mcm", "property": "orbital make-up of the electronic states", "method": {"name": "r²SCAN, with Löwdin's projections of the states", "program": "our DFT code", "known_error": "In our tests on 61 crystals, our DFT code and VASP agreed within 0.05 eV on a centre and 1 point on a share nine times in ten, but another choice of orbitals often changes a share by 10 to 60% of itself, and typically moves a centre by 0.1 eV, or by 0.3 for an early metal's d and 0.7 for a metal's p."}, "notes": ["Our DFT code projects the states on free atoms' orbitals, made orthogonal by Löwdin's method, and our own script averages over energy, so counts and shares are approximate.", "A shell's centre is the mean energy of the middle 80% of its filled states, over all its element's atoms, and its marks are the means around their 10% and 90% points. Its count includes its share of the bonds, so a formally empty shell has one too.", "Energies are from the Fermi level, and states are counted down to −17 eV. A shell may have gaps between its marks, so its centre is a mean and needn't be a level. Weight in a distant band can pull a mark far out, and the centre too.", "Densities of states are of both spins, and are converged to about 5%, except beside narrow peaks and in dips. Those at the Fermi level are averaged over about 0.1 eV, so beside a steep edge they take in its tail.", "The rest of the states lies in shells that aren't named, such as most elements' outer s, or in no orbital, as between the atoms. Most metals' empty p shells aren't projected on, so their neighbours' counts and shares take in part of that weight."], "structure": {"cell": {"a": 7.038, "c": 12.666}, "sites": [["Zr", "4c", 0, 0, 0], ["Zr", "16l", 0.1617, 0.6617, 0.1505], ["Ge", "8h", 0.3642, 0.8642, 0], ["As", "4a", 0, 0, 0.25]], "relaxed_in": "r²SCAN", "starting_structure": "a calculated one from the Alexandria database"}, "values": {"filled_shells": {"Zr 4d": {"electrons_per_atom": 3.1, "centre_eV": -1.63, "lower_mark_eV": -5.3, "upper_mark_eV": -0.2}, "Ge 4s": {"electrons_per_atom": 1.3, "centre_eV": -8.96, "lower_mark_eV": -10.2, "upper_mark_eV": -6.0}, "Ge 4p": {"electrons_per_atom": 3.0, "centre_eV": -2.89, "lower_mark_eV": -5.1, "upper_mark_eV": -1.2}, "As 4s": {"electrons_per_atom": 1.5, "centre_eV": -11.53, "lower_mark_eV": -11.7, "upper_mark_eV": -10.3}, "As 4p": {"electrons_per_atom": 3.7, "centre_eV": -3.68, "lower_mark_eV": -4.8, "upper_mark_eV": -2.3}}, "states_at_the_fermi_level_per_eV_per_atom": 0.69, "mean_states_per_eV_per_atom_in_ranges_from_the_fermi_level": {"−1.5 to 0 eV": 0.91, "−0.3 to 0 eV": 0.95, "0 to 0.3 eV": 0.58, "0 to 1.5 eV": 0.42}, "shares_at_the_fermi_level_percent": {"Zr 4d": 85, "Ge 4p": 6, "As 4p": 1, "Ge 4s": 1, "the rest": 7}, "states_at_the_fermi_level_per_eV_per_atom_of_its_element": {"Zr 4d": 0.93, "Ge 4s": 0.014, "Ge 4p": 0.17, "As 4s": 0.019, "As 4p": 0.059}}, "ground_state": {"method": "r²SCAN", "program": "our DFT code", "energy_above_hull_meV_per_atom": 52, "magnetic_order": "none"}, "notes_on_the_results": {"notes": ["Within 1.5 eV of the Fermi level the density of states, per eV and atom and averaged over about 0.1 eV, is highest (1.48) at −0.55 eV. It stays above half of that from −0.83 to −0.03 eV. Within 1.5 eV of the Fermi level it is lowest (0.19) at +0.85 eV."]}, "run_times": {"this_property": ["Our DFT code, r²SCAN single point with density of states (16 atoms, 6×6×6 k-mesh, 11×11×11 k-mesh for the density of states): 17 s on 16 vCPUs (AMD EPYC)."]}}